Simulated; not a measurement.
{"formula": "MgPd4Al3", "space_group": "P4/mmm", "property": "optical response and colour of a metal", "method": {"name": "r²SCAN", "program": "dft", "known_error": "In our tests on 21 metals, its reflectance near 633 nm missed the measured one by 4 percentage points in the median, but by 19 to 28 in copper, TiN and AuAl₂, and in an earlier test by 38 in VN."}, "notes": ["The spectrum is that of independent particles, without local fields or spin–orbit coupling. The free electrons' damping isn't calculated, but taken as 0.1 eV. The transitions between bands are smeared by 0.1 eV, and their lifetimes, which would smooth peaks and dips, are left out.", "A reflectance is a flat surface's at normal incidence, and the colour is that of its mirror reflection in daylight. They and ε are means over polarisations. The film is free-standing and has that mean ε, and the sunlight is AM1.5G. The sphere is far smaller than the wavelength, and a value for a range is a mean over photon energy. The dip is the lowest clear local minimum from 390 to 750 nm, and its place is only rough.", "The lowest plasmon is taken as the first energy at which ε₁ rises through zero with an ε₂ under 2, or under 5 if that zero is sharp. The strongest peak of energy loss can lie far higher. Over 8 eV ε₁ often grazes zero, so the plasmon can be many eV wide, and another zero could have counted. Its energy hasn't been tested against measurement."], "values": {"unscreened_plasma_energy_of_free_electrons_eV": 7.84, "least_unscreened_plasma_energy_over_polarisations_eV": 7.71, "polarisation_of_plasmon_and_onset": "none, as they are those of the mean ε", "lowest_plasmon_eV": 17.42, "interband_onset_eV": null, "reflectance_percent": {"450 nm": 20, "550 nm": 59, "633 nm": 86, "650 nm": 89}, "permittivity_at_633_nm": {"ε1": -8.5, "ε2": 2.1}, "dip_in_reflectance": {"wavelength_nm": 450, "reflectance_percent": 20}, "interband_ε2": {"0.5 eV": 29, "0.75 eV": 8.3, "1 eV": 3.5, "1.25 eV": 1.7, "1.5 eV": 1.1, "2 eV": 1.4, "3 eV": 6.2, "5 eV": 5.6}, "plasmonic_quality_−ε1/ε2_at_633_nm": 4.1, "colour_CIELAB": {"L*": 82, "a*": 9, "b*": 45, "C*": 46}, "sunlight_absorbed_by_an_opaque_piece_percent": 24, "daylight_through_a_10_nm_film_percent": 68, "width_of_hyperbolic_range_eV": 0.0, "absorption_of_a_small_sphere_in_water_um2_per_um3": {"400 to 700 nm": 38, "700 to 1350 nm": 1.1}, "mean_interband_ε2_from_800_to_2500_nm": 6.2}, "structure": {"cell": {"a": 4.334, "c": 6.186}, "sites": [["Mg", "1a", 0, 0, 0], ["Pd", "4i", 0, 0.5, 0.2596], ["Al", "1b", 0, 0, 0.5], ["Al", "1c", 0.5, 0.5, 0], ["Al", "1d", 0.5, 0.5, 0.5]], "relaxed_in": "r²SCAN", "starting_structure": "a calculated one from the Alexandria database"}, "ground_state": {"method": "r²SCAN", "program": "dft", "energy_above_hull_meV_per_atom": 12, "magnetic_order": "none"}, "notes_on_the_results": {"notes": ["The free electrons' plasma energy is 7.84 eV (7.9 across c and 7.7 along c). The mean ε₁ first rises through zero at 2.60 eV, but with an ε₂ of 3.4 that is too damped to count as a plasmon. With such a loss a zero counts only if its width is under a fifth of its energy, and this one's width is 0.59 eV. The lowest zero that is sharp, or has little loss, is the plasmon at 17.42 eV.", "Up to 8 eV, the mean ε₂ of the transitions between bands has a local peak of 9.8 at 3.8 eV. It is already over 1 at 0.3 eV, the lowest energy that is looked at, so no onset is given. But it falls under 1 higher up. Counting only energies below 5 eV, it stays there longest from 1.57 eV, and that stretch ends at 1.86 eV. A clear window, in which it stays under 1 just above the plasmon, is looked for only where the plasmon lies under 5 eV.", "Between 0.5 and 5 eV, a small sphere of it in water absorbs with its most prominent peak at 2.25 eV, where its cross-section for each volume is 78 μm² per μm³ and ε is −3.6 + 3.0i for the polarisation that absorbs most. The sphere's plasmon needs ε₁ near −3.5 and a small ε₂.", "From 5.56 eV to 5.76 eV, ε₁ is negative for one polarisation and positive for another, and that is the widest of several such stretches. But to count as hyperbolic it has to be larger in size than ε₂ in both, and no such range is 0.05 eV wide. Within that stretch it comes nearest at 5.73 eV, where ε is −0.23 + 5.5i across c and 0.26 + 6.3i along c."]}, "run_times": {"this_property": ["r²SCAN single point with independent-particle optics (8 atoms, 490 k-points, 245-point k-mesh for the optics, 105 bands, k·p interpolation between the k-points): 73 s on 4 vCPUs (AMD EPYC)."]}}